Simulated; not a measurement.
{"formula": "NaCuMgS2", "space_group": "P2/c", "property": "orbital make-up of the electronic states", "method": {"name": "r²SCAN, with Löwdin's projections of the states", "program": "our DFT code", "known_error": "In our tests on 61 crystals, our DFT code and VASP agreed within 0.05 eV on a centre and 1 point on a share nine times in ten, but another choice of orbitals often changes a share by 10 to 60% of itself, and typically moves a centre by 0.1 eV, or by 0.3 for an early metal's d and 0.7 for a metal's p."}, "notes": ["Our DFT code projects the states on free atoms' orbitals, made orthogonal by Löwdin's method, and our own script averages over energy, so counts and shares are approximate.", "A shell's centre is the mean energy of the middle 80% of its filled states, over all its element's atoms, and its marks are the means around their 10% and 90% points. Its count includes its share of the bonds, so a formally empty shell has one too.", "Energies are from the valence-band top, and states are counted down to −12 eV, or −17 for S 3p. A shell may have gaps between its marks, so its centre is a mean and needn't be a level. Weight in a distant band can pull a mark far out, and the centre too.", "The shares of the highest filled and the lowest empty state are means over any states that are degenerate with them. Those within 0.3 eV can differ, since a flatter band nearby can outweigh that state.", "The remaining notes are on the crystal's structure and ground state.", "r²SCAN puts Cu's and Ag's filled d levels too high, so such a compound's gap is typically 0.6 to 1.1 eV too narrow, and can close."], "caution": "Some of these results are doubtful; see the notes after them.", "structure": {"cell": {"a": 6.426, "b": 5.074, "c": 6.603, "beta": 100.19}, "sites": [["Na", "2e", 0, 0.3412, 0.25], ["Cu", "2b", 0.5, 0.5, 0], ["Mg", "2f", 0.5, 0.994, 0.25], ["S", "4g", 0.2574, 0.2102, 0.9607]], "relaxed_in": "r²SCAN", "starting_structure": "a calculated one from the Alexandria database"}, "values": {"filled_shells": {"Cu 3d": {"electrons_per_atom": 9.7, "centre_eV": -1.5, "lower_mark_eV": -3.2, "upper_mark_eV": -0.5}, "S 3p": {"electrons_per_atom": 5.2, "centre_eV": -2.33, "lower_mark_eV": -3.9, "upper_mark_eV": -0.5}}, "shares_within_0.3_eV_of_the_valence_band_top_percent": {"S 3p": 51, "Cu 3d": 44, "the rest": 5}, "shares_within_0.3_eV_of_the_conduction_band_bottom_percent": {"S 3p": 6, "Cu 3d": 2, "the rest": 92}, "shares_of_the_highest_filled_state_percent": {"S 3p": 55, "Cu 3d": 40, "the rest": 4}, "shares_of_the_lowest_empty_state_percent": {"S 3p": 5, "Cu 3d": 3, "the rest": 91}}, "ground_state": {"method": "r²SCAN", "program": "our DFT code", "energy_above_hull_meV_per_atom": 73, "magnetic_order": "none"}, "notes_on_the_results": {"notes": ["The rest of the states lies in shells that aren't named, such as most elements' outer s, or in no orbital, as between the atoms. At the conduction-band bottom it is so large that the named shells are a poor description. Most metals' empty p shells aren't projected on, so their neighbours' counts and shares take in part of that weight."]}, "run_times": {"this_property": ["Our DFT code, r²SCAN single point with density of states (10 atoms, 80 k-points, 891-point k-mesh for the density of states): 21 s on 16 vCPUs (Intel Xeon)."]}}